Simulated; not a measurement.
{"formula": "CaLa2FeO6", "space_group": "C2/m", "property": "magnetic ordering temperature, exchange couplings and magnons", "method": {"name": "r²SCAN+U (U = 2.5 eV on Fe) fit to collinear orders' energies, with a classical Monte Carlo", "program": "The DFT code and UppASD 6.0.2", "known_error": "On oxides and fluorides with a U it was mostly too low, and came within a quarter of the measured ordering temperature for 7 of 9 in our first test but only 1 of 11 in a second, where it gave 0.1 to 2 times the measured one, and it was far too high for a ferromagnetic iodide."}, "notes": ["These values belong to the calculated collinear order, which may well not be the real one, and another order would have others.", "The couplings are from the energies of collinear orders, with the relaxed crystal held. 18 runs were made, in cells of up to 40 atoms. The k-meshes have 16 to 36 points.", "The model leaves out anisotropy, which can hold a collinear order against a small gain.", "The Curie–Weiss temperature is much rougher than an ordering temperature, and can have the wrong sign where couplings compete.", "A coupling's neighbours are the number of such pairs that an atom of its first site has, on average.", "With the same couplings, quantum spins S would have mean-field and Curie–Weiss temperatures (S + 1)/S times as large as these classical ones.", "With a U the couplings and magnons may still be too strong. Classical spins order too low, which can hide that in the temperature.", "The remaining notes are on the crystal's structure and ground state.", "In our tests on oxides, the gap in r²SCAN with a U missed measured ones by 0.5 eV on average, and was about as often too wide as too narrow.", "r²SCAN+U can choose the wrong magnetic order, or give one to a crystal that really has none."], "caution": "Some of these results are doubtful; see the notes after them.", "structure": {"cell": {"a": 9.909, "b": 5.538, "c": 5.704, "beta": 121.24}, "sites": [["Ca", "2a", 0, 0, 0], ["La", "4i", 0.2426, 0, 0.7312], ["Fe", "2d", 0, 0.5, 0.5], ["O", "4i", 0.2621, 0, 0.1514], ["O", "8j", 0.0621, 0.2654, 0.3408]], "relaxed_in": "r²SCAN+U (U = 2.5 eV on Fe)", "starting_structure": "a calculated one from the Materials Project"}, "values": {"neel_temperature_K": null, "mean_field_temperature_K": null, "curie_weiss_temperature_K": -24, "model_keeps_the_order": false, "magnon_bandwidth_meV": null, "mean_spins_with_what_they_induce_μB": {"Fe": 4.0}, "chief_couplings": [{"pair": "Fe–Fe", "distance_Å": 5.54, "neighbours": 2, "spins": "opposed", "J_meV": -1.03}, {"pair": "Fe–Fe", "distance_Å": 5.68, "neighbours": 4, "spins": "half opposed", "J_meV": -0.75}, {"pair": "Fe–Fe", "distance_Å": 5.7, "neighbours": 2, "spins": "opposed", "J_meV": -0.37}, {"pair": "Fe–Fe", "distance_Å": 5.95, "neighbours": 4, "spins": "half opposed", "J_meV": -0.19}, {"pair": "Fe–Fe", "distance_Å": 7.95, "neighbours": 4, "spins": "parallel", "J_meV": 0.31}, {"pair": "Fe–Fe", "distance_Å": 8.49, "neighbours": 2, "spins": "parallel", "J_meV": -0.41}]}, "ground_state": {"method": "r²SCAN+U", "program": "dft", "energy_above_hull_meV_per_atom": 71, "magnetic_order": "antiferromagnetic"}, "notes_on_the_results": {"notes": ["They are fitted to E = −Σ J e·e over pairs of unit vectors, so a positive J favours parallel spins. There are 6 couplings, out to 8.5 Å, which take in those of longer bonds. The fit misses the energies by 0.01 meV per spin, where those energies span 5.5 meV per spin. One of the orders lies 0.82 meV per spin below the calculated order.", "All of one atom's couplings add up to: Fe +3.24 meV. In such a sum each counts as positive where it favours this order. In the model, parallel spins lie 4.7 meV per spin above this order, with the structure held.", "Cooled in UppASD, the model ends in a spiral or canted state, 0.91 meV per spin below this order. That gain is 35.9% of the cooled state's energy. In that state the Fe–Fe pairs at 5.68 Å that are parallel in this order have a mean cosine of −0.14, and the Fe–Fe pairs at 8.49 Å that are parallel in this order have a mean cosine of −1.00.", "In a classical Monte Carlo (UppASD) the cooled state orders at 14 K, against 19 K in mean field. Since that state isn't the collinear order that was calculated, neither of its temperatures is given as a value.", "The remaining notes are on the crystal's structure and ground state.", "The crystal's relaxation began in space group P-1 with 10 atoms in the primitive cell, and ended within 0.03 Å of the higher symmetry of space group C2/m."]}, "run_times": {"this_property": ["r²SCAN+U single point, 18 runs (spin-polarised): from 9 s (20 atoms, 36 k-points) to 32 s (40 atoms, 16 k-points) on 16 vCPUs (AMD EPYC), summing to 4.9 min.", "UppASD, classical Heisenberg Monte Carlo temperature scan with the model's ground state (2 spins and 18 couplings per cell, supercells of some thousands of spins): 51 s on 16 vCPUs (AMD EPYC).", "Together these used 93 vCPU-minutes."]}}